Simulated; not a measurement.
{"formula": "HfCoBN", "space_group": "P4/nmm", "property": "magnetic moments under pressure", "method": {"name": "r²SCAN, from cells of slightly less and more volume with the shape and atoms relaxed, at 0 K", "program": "dft", "known_error": "In our tests of r²SCAN on three strongly magnetic metals, the net moment's fall with pressure was within 12% of the measured one in two of them, but three times too small in YFe₂, and in 29 crystals whose d ln m/d ln V was 1 or more, another meta-GGA found no magnetic order in half, and typically differed by a factor of two in the rest."}, "notes": ["The values leave out spin–orbit coupling.", "The remaining notes are on the crystal's structure and ground state.", "r²SCAN puts the magnetic metals Cr, Fe and Co too low in energy beside many of their compounds, so this crystal's energy above the hull may be too high."], "caution": "The crystal's structure or ground state is in some doubt; see the notes after the results.", "values": {"log_moment_slope_with_log_volume": 9.47, "hydrostatic_bulk_modulus_GPa": 275}, "structure": {"origin_choice": 2, "cell": {"a": 3.33, "c": 7.14}, "sites": [["Hf", "2c", 0.25, 0.25, 0.3184], ["Co", "2a", 0.75, 0.25, 0], ["B", "2c", 0.25, 0.25, 0.8407], ["N", "2c", 0.25, 0.25, 0.6276]], "relaxed_in": "r²SCAN", "starting_structure": "a calculated one from the Alexandria database"}, "ground_state": {"method": "r²SCAN", "program": "dft", "energy_above_hull_meV_per_atom": 117, "magnetic_order": "antiferromagnetic", "kind_of_order_is_decided_in_this_method": false}, "notes_on_the_results": {"notes": ["With 2% less and more volume (steps of 0.02 in ln V), and the shape and atoms relaxed, in the same magnetic order, the pressure changes by +5.73 and −5.26 GPa, which is a bulk modulus of 275 GPa. Each 1% of volume changes a by 0.37% and c by 0.26%.", "The integral of the spin density's size, which is 0.07 μB per atom, changes by −19.42% when squeezed and by +18.45% when stretched, so d ln m/d ln V is 9.47.", "The remaining notes are on the crystal's structure and ground state.", "The magnetic order is undecided, since the lowest states are too close to rank with confidence. DFT often gives a metal weak moments that the real one lacks, so this one's may not be real."]}, "run_times": {"this_property": ["r²SCAN relaxation in a fixed cell, 7 runs (16 atoms, 576 k-points, spin-polarised): from 42 s (4 steps) to 2.7 min (5 steps) on 16 vCPUs, summing to 12 min."]}}